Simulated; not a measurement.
{"formula": "La2O3", "space_group": "P-3m1", "property": "the elastic constants, and the bulk, shear and Young's moduli", "method": {"name": "small strains, starting from the crystal as relaxed in PBE", "program": "our DFT code", "run_in": "PBE", "as_run": ["Our DFT code strained the relaxed crystal, in PBE."], "by_quantity": ["bulk modulus: PBE, Hill's mean"], "in_general": "The cell is strained slightly along each independent direction, its atoms are relaxed, and the elastic constants are read from the stresses, in the ground state's own method and magnetic order. The moduli are Hill's means for a dense polycrystal at 0 K. They say how a perfect crystal gives at first, and nothing of when it yields or breaks. Our DFT code, VASP or ABINIT gives the forces and stresses, and our own scripts fit the constants to them. Outside our DFT code they also relax the atoms, and they correct VASP's stress for its cutoff."}, "notes": ["Our DFT code strained the relaxed crystal, in PBE."], "caution": "Some of these results are doubtful; see the notes after them.", "values": {"bulk_modulus_in_GPa": 114, "shear_modulus_in_GPa": 37, "Young's_modulus_in_GPa": 99}, "structure": {"cell": {"a": 3.94, "c": 6.189}, "sites": [["La", "2d", "1/3", "2/3", 0.2474], ["O", "1a", 0, 0, 0], ["O", "2d", "1/3", "2/3", 0.6453]], "relaxed_in": "PBE", "starting_structure": "a calculated one from the Materials Project"}, "notes_on_the_results": {"notes": ["Elastic constants in GPa (atoms relaxed under strains of about 1%, x along a and y in the plane of a and b): C₁₁ = 197, C₁₂ = 118, C₁₃ = 77.5, C₃₃ = 129, C₄₄ = 55.9, C₁₄ = 32.2.", "A polycrystal, by Hill's mean: bulk modulus 114 GPa, shear modulus 36.6 GPa, Young's modulus 99.2 GPa, Poisson's ratio 0.35. The crystal is so anisotropic that the mean is only a rough guide, since Reuss's and Voigt's bounds put the shear modulus between 26.4 and 46.8 GPa."]}, "run_times": {"this_calculation": ["Our DFT code, PBE relaxation in a fixed cell for the elastic constants, 4 runs (5 atoms, 288 k-points): from 8 s (3 steps) to 10 s (4 steps) on 4 vCPUs (AMD EPYC), summing to 37 s."]}}